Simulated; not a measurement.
{"formula": "Pb3(B3O7)(NO3)", "space_group": "Pnma", "property": "relaxed structure and ground state", "method": {"name": "AM05", "program": "VASP 6.6.1", "in_general": "The crystal is relaxed with density functional theory in VASP, a plane-wave PAW code, using AM05, a GGA functional, with spin. DFT starts from a learned potential's guess (PET-MAD or PET-OMat) where that lies near the starting structure, and from the starting structure too where the guess goes far. A few collinear magnetic orders are tried wherever a moment survives, and the relaxation keeps the starting symmetry unless such an order lowers it. All this is at 0 K, for perfectly ordered crystals, without zero-point energy, spin–orbit coupling, a Hubbard U or long-range dispersion forces. VASP gives the energies, forces and stresses, and our own optimiser moves the atoms and the cell, with the stress corrected for the finite cutoff.", "caveats": ["Spin–orbit coupling, which is left out, may narrow this gap. In our tests on 186 insulators with lead, pooled over methods from PBE and r²SCAN to hybrids and G₀W₀, it took 0.3 eV off the gap in the median, and up to 1.4."]}, "structure": {"cell": {"a": 10.558, "b": 8.146, "c": 11.143}, "sites": [["Pb", "4c", 0.2316, 0.25, 0.043], ["Pb", "8d", 0.0739, 0.526, 0.7714], ["B", "4c", 0.1623, 0.25, 0.3074], ["B", "8d", 0.1272, 0.1007, 0.5], ["N", "4c", 0.3966, 0.25, 0.5855], ["O", "4c", 0.0589, 0.25, 0.2175], ["O", "4c", 0.1094, 0.25, 0.5596], ["O", "4c", 0.2845, 0.25, 0.2421], ["O", "4c", 0.3938, 0.25, 0.6981], ["O", "8d", 0.0997, 0.616, 0.0294], ["O", "8d", 0.1228, 0.5406, 0.5658], ["O", "8d", 0.1536, 0.0984, 0.3796]], "relaxed_in": "AM05", "starting_structure": "a measured one from the Crystallography Open Database", "before_relaxation": {"space_group": "Pnma", "cell": {"a": 10.348, "b": 7.891, "c": 11.212}, "sites": [["Pb", "4c", 0.2237, 0.25, 0.0362], ["Pb", "8d", 0.0867, 0.5191, 0.7647], ["B", "4c", 0.1539, 0.25, 0.3043], ["B", "8d", 0.1232, 0.0974, 0.4963], ["N", "4c", 0.3838, 0.25, 0.5942], ["O", "4c", 0.0437, 0.25, 0.2223], ["O", "4c", 0.1002, 0.25, 0.5538], ["O", "4c", 0.2734, 0.25, 0.2332], ["O", "4c", 0.3616, 0.25, 0.7012], ["O", "8d", 0.1024, 0.6151, 0.0377], ["O", "8d", 0.1209, 0.5484, 0.561], ["O", "8d", 0.1527, 0.0952, 0.3767]]}}, "values": {"volume_Å3_per_atom": 14.09, "density_g_per_cm3": 5.74, "band_gap_eV": 3.11, "least_direct_gap_eV": 3.15, "magnetic_order": "none"}, "measured": ["Measured at an unlisted temperature: a = 10.348 Å, b = 7.891 Å and c = 11.212 Å (Song et al., Inorganic Chemistry, 2013; COD 4335616). The relaxed volume is 4.7% larger. In the measured cell, the relaxed fractional coordinates put the farthest atom 0.34 Å from its measured place."], "notes_on_the_results": {"notes": ["Relaxed Pb₃(B₃O₇)(NO₃): space group Pnma, 68 atoms in the primitive cell, 14.09 Å³ per atom, 5.74 g/cm³", "Neighbours: Pb1 has 4 O (1 at 2.29, 2 at 2.31 and 1 at 2.67 Å) [PbO₄, all to one side, with angles of 57, 74, 95 and 112°]. Pb2 has 6 O (3 at 2.30 to 2.38 and 3 at 2.96 to 2.99 Å) [distorted PbO₃ trigonal pyramid; 2 more O at 3.10 to 3.17 Å]. B1 has 4 O at 1.48 Å. B2 has 3 O (2 at 1.37 and 1 at 1.40 Å). N has 3 O at 1.26 Å. O1 has 1 B at 1.48 Å and 3 Pb (2 at 2.30 and 1 at 2.67 Å). O2 has 2 B at 1.40 Å (121° apart). O3 has 1 B at 1.48 Å and 3 Pb (1 at 2.29 and 2 at 2.38 Å). O4 has 1 N at 1.26 Å and 2 Pb at 2.96 Å. O5 has 1 N at 1.26 Å and 1 Pb at 2.98 Å (N–O–Pb 134°). O6 has 1 B at 1.37 Å and 2 Pb at 2.31 and 2.35 Å. O7 has 2 B at 1.37 and 1.48 Å (122° apart) and 1 Pb at 2.99 Å. The shortest Pb–B distance is 3.04 Å, Pb–N 3.33 Å and Pb–Pb 3.65 Å.", "Elemental O couldn't be calculated in AM05, so there is no formation energy.", "Magnetism: no moments survive from a start with parallel spins.", "Band gap (AM05): 3.11 eV, indirect, from Γ to the zone-boundary point k = (0.5, 0, 0.5). The least direct gap is 3.15 eV, at Γ. Spin–orbit coupling, which is left out, may narrow this gap. In our tests on 186 insulators with lead, pooled over methods from PBE and r²SCAN to hybrids and G₀W₀, it took 0.3 eV off the gap in the median, and up to 1.4. Here k is in the reciprocal axes of the conventional cell."]}, "run_times": {"this_calculation": ["The learned potential PET-MAD, first guess at the structure, which DFT may not use (68 atoms): 22 s on 4 vCPUs (Intel Xeon).", "VASP, AM05 single point (68 atoms, 8 k-points, spin-polarised, light settings): 3.2 h on 32 vCPUs (AMD EPYC).", "The learned potential PET-OMat, finite-difference Hessian to precondition DFT's relaxation, 2 runs (68 atoms): 22 s each on 4 vCPUs (Intel Xeon).", "VASP, AM05 relaxation, 2 runs (68 atoms): 33 min (24 k-points, 3 steps) and 73 min (8 k-points, 8 steps) on 32 vCPUs (AMD EPYC).", "VASP, AM05 single point with band energies (68 atoms, 12 k-points, bands at 65 k-points): 41 min on 32 vCPUs (AMD EPYC).", "Together these used 181 vCPU-hours."]}}